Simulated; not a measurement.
{"formula": "GaSiTe3", "space_group": "P-31m", "property": "lattice thermal conductivity", "of": {"temperature_K": 600}, "method": {"name": "the phonons' Boltzmann equation with three-phonon, four-phonon and isotope scattering, and wave-like tunnelling between branches, on forces from r²SCAN+rVV10", "program": "The DFT code, phono3py 4.13 and FourPhonon 1.3, with our own scripts for the force constants", "known_error": "In our tests near 300 K, some in PBEsol, crystals that were too anharmonic for this method or had imaginary modes came out at 0.3 to 4 times the measured value."}, "notes": ["The crystal is taken as perfectly ordered, and any mixing of its elements on one kind of site, as in a solid solution, would usually lower the conductivity, and greatly if their masses differ widely.", "Wavevectors q are in the reciprocal axes of the conventional cell.", "The values leave out spin–orbit coupling.", "The remaining notes are on the crystal's structure and ground state.", "The ground state's two gaps alone don't show whether spin–orbit coupling has inverted the bands.", "With spin–orbit coupling a gap in r²SCAN+rVV10 is usually too narrow, unless the bands are inverted, so it needn't be nearer the real one than the gap without."], "caution": "Some of these results are doubtful; see the notes after them.", "values": {"conductivity_W_per_m_K": null}, "structure": {"cell": {"a": 6.887, "c": 7.111}, "sites": [["Ga", "2c", "1/3", "2/3", 0], ["Si", "2e", 0, 0, 0.1615], ["Te", "6k", 0.3515, 0, 0.2524]], "relaxed_in": "r²SCAN+rVV10", "starting_structure": "a calculated one from the Alexandria database"}, "ground_state": {"method": "r²SCAN+rVV10", "program": "dft", "energy_above_hull_meV_per_atom": 51, "magnetic_order": "none"}, "notes_on_the_results": {"notes": ["The conductivity isn't settled, since at 600 K the calculated widths of its phonons are on average 10.9% of their frequencies, and we trust this perturbation theory only up to 8%. The fitted force constants give no imaginary phonon.", "Much of the heat would pass by tunnelling between modes, which this method overestimates in a crystal of weakly bound layers, chains or molecules. The solution itself came to 0.68 W/(m K), as a mean over directions. That and the figures below may be far off, and count as no values. In our tests, crystals that were too anharmonic mostly came out at 0.4 to 0.9 times their measured conductivities, but CuI at 4 times. The force constants were fitted to the forces in 96 randomly displaced supercells, with Born charges found by perturbation theory with r²SCAN.", "By direction, the solution came to 0.83 W/(m K) in the plane of a and b, and 0.39 along c. Across weak bonds the value is the least sure: in three layered crystals, other random supercells moved it by 11 to 24%, and the ratio of the best direction to the worst by up to 37%.", "The heat capacity is 1.39 MJ/(m³ K). In displacements as large as classical thermal motion's, the cubic forces are 27% of the harmonic ones. The strongest bonds set that figure, which says little of a loosely held atom. Over all the modes, most of which carry little heat, the phonons' widths are on average 10.9% of their frequencies. Four-phonon collisions make 13% of the scattering of those that carry the heat.", "Half of the heat is carried by phonons below 26 cm⁻¹, and nine tenths below 71, in a spectrum that reaches 487 and whose widest gap runs from 241 to 360. Half is carried by free paths of over 12 nm, in modes that hold 0.77% of the heat capacity. Half is carried by phonons that are faster than 1.9 km/s, and half by those that live longer than 5.2 ps. These medians follow whichever modes still carry the heat, so more scattering can raise them. Those figures are of the mean over directions. In the worst one, half of the heat is carried by modes that hold 0.06% of the heat capacity, and the carriers' velocities have a median component that way of 1.5 km/s, and their lifetimes a median of 28 ps. In the best, those are 0.55%, 1.7 km/s and 3.4 ps.", "By frequency, in steps of 10 cm⁻¹ from zero, the shares of the heat are 3, 22, 30, 15, 7, 8, 5, 3, 2 and 2%, with 4% above 100. By branch, counted from the lowest at each wavevector, the first 6 carry 22, 23, 32, 7, 3 and 3%, and the other 24 together 10%.", "These are the 8 modes with the largest shares of the heat on this mesh of 1,089 wavevectors, each with its number of equivalent wavevectors, its frequency, speed and lifetime, and their joint share: branch 3 at q = (1/11, 0, 1/9), ×12, 22 cm⁻¹, 3.7 km/s, 11 ps, 7.2%; branch 1 at q = (1/11, 0, 1/9), ×12, 12 cm⁻¹, 1.8 km/s, 34 ps, 5.1%; branch 3 at q = (1/11, 0, 0), ×6, 21 cm⁻¹, 4.0 km/s, 12 ps, 5.0%; branch 3 at q = (0, 0, 1/9), ×2, 12 cm⁻¹, 2.2 km/s, 96 ps, 4.7%; branch 2 at q = (1/11, 0, 1/9), ×12, 13 cm⁻¹, 2.0 km/s, 15 ps, 3.0%; branch 2 at q = (1/11, 0, 0), ×6, 11 cm⁻¹, 2.2 km/s, 16 ps, 2.2%; branch 3 at q = (1/11, 0, 2/9), ×12, 25 cm⁻¹, 2.4 km/s, 8.6 ps, 1.9%; branch 1 at q = (1/11, 0, 0), ×6, 6 cm⁻¹, 1.2 km/s, 39 ps, 1.7%. The modes nearest Γ also stand for the longer waves that the mesh misses, so their shares, and those of the lowest frequencies, depend on the mesh.", "It would be 12% higher without four-phonon scattering, the same with one isotope of each element, and the same by relaxation times. Tunnelling between modes gives 24% of it, or 0.17 W/(m K), which is left out of the shares of the heat above. Our own correction for the longest sound waves, which phono3py's mesh samples poorly, gives 10% of the conductivity. In grains of 100 nm, whose walls scatter every phonon, it is 0.58 W/(m K), or 85% as much. That includes 0.17 W/(m K) of tunnelling, which was calculated again with the walls' scattering added to the modes' widths. Of the heat in those grains, tunnelling aside, half is carried below 33 cm⁻¹ and nine tenths below 77, and the lowest three branches carry 72%. With tunnelling, the conductivity within such a grain is 0.74 W/(m K) along a, 0.74 along b and 0.27 along c. Tunnelling isn't calculated again for the mean values without four-phonon scattering and with one isotope of each element, but is held at 0.17 W/(m K).", "By the fitted force constants, the lowest optical mode at Γ is 52 cm⁻¹, with 60% of its kinetic energy on Te and 40% on Ga; and the lowest mode of the waves that double the cell, at A, is 18 cm⁻¹, moving the atoms mostly perpendicular to c, with 77% of its kinetic energy on Te and 17% on Ga. Under 40 cm⁻¹ the fit can be off by tens of cm⁻¹, and can hide a weak instability. A mode can be low because its atoms are heavy, so these shares needn't show which atom is held most loosely.", "At 600 K its phonons are strongly damped. Heat then also shifts their frequencies, which is left out, and can change the value by a third or more.", "A separate calculation of its harmonic spectrum, by frozen waves, found no imaginary mode at its own wavevectors.", "The remaining notes are on the crystal's structure and ground state.", "In r²SCAN+rVV10, a gap as narrow as this crystal's is often half the real one, or less."]}, "run_times": {"this_property": ["Drawing of randomly displaced supercells: 1 s on 4 vCPUs (Intel Xeon).", "r²SCAN+rVV10 single point, 100 runs: from 9 s (30 atoms, 24 k-points) to 1.9 min (50 atoms, 36 k-points) on 16 vCPUs, summing to 62 min.", "r²SCAN DFPT permittivity and Born charges with their ground state (10 atoms, 150 k-points, 648-point k-mesh for the density and further k-points of its own for the field's response): 3.4 min on 16 vCPUs (AMD EPYC).", "phono3py and FourPhonon, phonon Boltzmann transport with three-phonon scattering and randomly sampled four-phonon processes, after a fit of force constants to given forces (10 atoms, 1,089 three-phonon q-points): 8.0 min on 16 vCPUs (AMD EPYC).", "Together these used 19 vCPU-hours."]}}